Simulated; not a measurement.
{"material": "amorphous In₈₉Sn₆Ga₅ oxide", "family": "amorphous oxide semiconductors", "design": {"base": "In", "second": "Sn", "second_percent": 6, "third": "Ga", "third_percent": 5, "fourth": null, "fourth_percent": 0}, "nominal_atomic_percent": {"Ga": 1.98, "In": 35.18, "O": 60.47, "Sn": 2.37}, "method": "One cell of this glass, which learned potentials quenched from the melt and DFT then relaxed. One cell's values scatter about the glass's. Springs kept the hot anions from pairing. So fast a quench leaves more disorder than a real glass has, and the composition may really crystallise or unmix. VASP then calculated the cells in r²SCAN+rVV10 at one k-point, without spin. A cell counts as relaxed if no force is over 0.15 eV/Å. A learned potential proposes how the ions follow a strain or a field, and directions in which it slides are pinned. That can leave one cell's modulus a fifth too high. The moduli are Voigt's averages, an upper bound. Neighbours are counted within 1.32 times the cation's usual distance to its three nearest anions, and their means are over the cations. The mean bond length averages each kind of bond's median. The formation energy is from the elements' crystals and molecules, whose runs had their own cutoff and k-meshes, with no correction. The electrons' responses are plain r²SCAN's. ε∞ is from our DFT code, by perturbation theory on a 3×3×3 mesh, with the cells as VASP had relaxed them. The ions' part of κ is VASP's, with Born charges from a finite field at one k-point. The spectrum is VASP's, of independent electrons on a 3×3×3 mesh, with the empty bands raised by HSE06's shift. Tauc's line is fitted where α is 30,000 to 200,000 per cm, and no gap is given where it ends well below the cells' lowest transitions. The index is at 633 nm, from our DFT code's ε∞, with that spectrum's dispersion.", "check_against_measurements": {"summary": "Against measurements on dense films and bulk glasses of oxides and oxynitrides, this method's mean error, and its root-mean-square error in a change, were: density 1% low and 5% (45 cases); Young's modulus 18% low and 21% (29 cases); index 1% high and 3% (34 cases); dielectric constant κ 3% low and 37% (76 cases); Tauc gap 13% low and 23% (31 cases, and 1 with no value). Over amorphous materials of all sorts, they were 1% high and 2% for 50 bond lengths, and 1% high and 13% for 53 coordination numbers. No formation energy or thermal conductivity was compared. Those cases had ε∞ from VASP's finite field at one k-point, so the index and κ with our DFT code's ε∞ haven't been compared with measurements.", "properties": {"density": {"bar": "met", "least_change_taken_as_resolved": "12%"}, "Young's modulus": {"bar": "missed, with an error in a change of 21% (23% among films), against a bar of 11% and 64% for predicting no change", "least_change_taken_as_resolved": "26%"}, "refractive index": {"bar": "missed, with an error in a change of 4.1% among films, against a bar of 3.5% and 19% for predicting no change", "least_change_taken_as_resolved": "7%"}, "dielectric constant κ": {"bar": "missed, with an error in a change of 37% (45% among films), against a bar of 15% and 90% for predicting no change", "least_change_taken_as_resolved": "57%"}, "mean bond length": {"bar": "missed, with an error in a change of 2.7% among films, against a bar of 2% and 22% for predicting no change", "least_change_taken_as_resolved": "4%"}, "mean coordination number": {"bar": "missed, with an error in a change of 13% (15% among films), against a bar of 10% and 69% for predicting no change", "least_change_taken_as_resolved": "17%"}}}, "atoms_in_the_cell": {"Ga": 2, "In": 34, "O": 60, "Sn": 3}, "density_g_per_cm3": 6.801, "youngs_modulus_gpa": 107.222, "mean_coordination": 5.59, "mean_bond_length_angstrom": 2.144, "formation_energy_ev_per_atom": -1.796, "static_dielectric_constant": 16.658, "refractive_index": 2.197, "bulk_modulus_gpa": 108.62, "shear_modulus_gpa": 40.144, "electronic_dielectric_constant": 4.489, "hse06_gap_between_levels_at_gamma_ev": 1.946, "failures": [], "structure_from_the_learned_potential": {"cubic_cell_side_angstrom": 10.957, "positions_angstrom": {"Ga": [[7.015, 1.925, 0.692], [7.428, 7.314, 9.23]], "In": [[10.61, 0.531, 1.144], [9.571, 2.101, 5.855], [2.073, 7.121, 5.627], [4.112, 10.221, 5.55], [4.894, 7.434, 2.9], [4.119, 4.656, 4.895], [0.146, 9.82, 5.122], [4.161, 1.618, 7.721], [10.274, 6.796, 4.09], [9.92, 9.462, 9.458], [6.352, 2.187, 4.812], [7.48, 0.148, 7.223], [2.311, 9.483, 2.742], [2.453, 9.069, 8.16], [1.932, 6.106, 2.113], [5.455, 10.514, 2.139], [1.172, 3.345, 10.822], [0.767, 6.371, 9.66], [5.873, 9.975, 9.747], [0.429, 1.054, 8.136], [9.631, 5.929, 1.065], [1.968, 1.741, 4.972], [0.993, 4.12, 6.829], [3.718, 5.148, 8.474], [7.637, 8.923, 4.803], [10.225, 3.418, 2.994], [6.362, 4.836, 0.394], [2.595, 0.102, 10.817], [5.654, 7.623, 6.792], [7.945, 8.616, 1.09], [9.255, 3.41, 9.39], [9.388, 6.554, 6.972], [4.189, 7.573, 10.65], [6.664, 4.149, 7.38]], "O": [[2.178, 10.682, 4.503], [5.921, 0.58, 8.446], [0.562, 2.374, 1.753], [3.239, 10.788, 7.399], [6.305, 0.276, 0.385], [4.913, 3.406, 8.268], [7.493, 2.328, 6.634], [9.537, 8.338, 5.324], [3.799, 9.615, 10.021], [8.448, 4.483, 2.155], [7.451, 3.215, 10.371], [3.713, 8.235, 6.366], [7.787, 6.455, 10.849], [7.486, 9.729, 2.861], [10.326, 10.899, 3.31], [5.603, 7.903, 8.996], [3.182, 7.725, 1.576], [7.788, 9.036, 9.876], [2.665, 7.162, 9.091], [5.752, 8.536, 1.095], [4.639, 1.365, 5.634], [7.683, 7.587, 7.412], [2.128, 2.302, 7.085], [10.772, 1.848, 10.053], [3.328, 3.007, 3.732], [2.909, 2.12, 10.659], [0.537, 6.909, 0.679], [0.357, 3.14, 4.883], [3.64, 0.619, 1.833], [8.282, 0.074, 5.262], [0.103, 5.347, 2.828], [8.649, 2.473, 4.064], [6.156, 4.242, 4.76], [1.311, 10.213, 1.16], [10.444, 4.672, 10.538], [1.049, 8.667, 6.666], [4.359, 9.377, 3.564], [5.553, 3.032, 1.252], [8.683, 7.167, 2.575], [2.603, 4.348, 1.174], [6.166, 9.632, 6.163], [6.377, 7.226, 4.507], [10.306, 2.987, 7.606], [8.677, 1.486, 1.456], [8.337, 5.013, 8.205], [0.238, 5.989, 6.095], [3.286, 6.273, 3.885], [8.775, 5.549, 5.02], [6.454, 1.155, 3.092], [9.329, 0.029, 8.157], [4.744, 5.592, 10.295], [5.255, 5.626, 6.948], [10.146, 7.438, 8.837], [1.052, 10.329, 9.269], [1.675, 4.566, 8.954], [1.096, 8.044, 3.848], [0.16, 0.7, 6.08], [5.889, 5.715, 2.268], [9.669, 9.701, 0.546], [2.773, 5.163, 6.399]], "Sn": [[3.625, 2.658, 1.686], [7.393, 5.553, 3.596], [8.43, 0.566, 3.251]]}}, "structure_relaxed_by_dft": {"cubic_cell_side_angstrom": 10.938, "positions_angstrom": {"Ga": [[7.005, 1.922, 0.684], [7.455, 7.264, 9.188]], "In": [[10.597, 0.538, 1.131], [9.555, 2.087, 5.849], [2.073, 7.105, 5.612], [4.102, 10.216, 5.546], [4.882, 7.42, 2.891], [4.104, 4.636, 4.865], [0.149, 9.807, 5.112], [4.14, 1.62, 7.756], [10.258, 6.793, 4.067], [9.903, 9.454, 9.447], [6.334, 2.183, 4.817], [7.466, 0.152, 7.221], [2.315, 9.487, 2.735], [2.448, 9.044, 8.141], [1.924, 6.106, 2.097], [5.452, 10.491, 2.141], [1.177, 3.341, 10.787], [0.75, 6.359, 9.633], [5.879, 9.933, 9.733], [0.44, 1.055, 8.126], [9.607, 5.902, 1.063], [1.985, 1.745, 4.986], [0.988, 4.119, 6.82], [3.712, 5.143, 8.455], [7.621, 8.906, 4.808], [10.222, 3.403, 2.996], [6.346, 4.827, 0.396], [2.589, 0.085, 10.779], [5.64, 7.617, 6.779], [7.936, 8.591, 1.085], [9.231, 3.401, 9.365], [9.372, 6.561, 6.938], [4.179, 7.552, 10.625], [6.653, 4.148, 7.38]], "O": [[2.178, 10.67, 4.501], [5.9, 0.569, 8.443], [0.585, 2.37, 1.746], [3.214, 10.778, 7.392], [6.321, 0.255, 0.385], [4.91, 3.404, 8.275], [7.48, 2.331, 6.64], [9.525, 8.324, 5.308], [3.797, 9.585, 9.988], [8.421, 4.456, 2.152], [7.427, 3.211, 10.333], [3.701, 8.228, 6.353], [7.777, 6.442, 10.848], [7.479, 9.705, 2.861], [10.318, 10.894, 3.306], [5.609, 7.863, 8.98], [3.173, 7.724, 1.565], [7.793, 9.001, 9.841], [2.654, 7.135, 9.067], [5.745, 8.516, 1.088], [4.605, 1.393, 5.647], [7.677, 7.618, 7.358], [2.12, 2.304, 7.1], [10.757, 1.838, 10.038], [3.322, 2.99, 3.71], [2.914, 2.107, 10.614], [0.524, 6.899, 0.668], [0.371, 3.138, 4.88], [3.636, 0.606, 1.815], [8.288, 0.072, 5.263], [0.103, 5.334, 2.817], [8.635, 2.47, 4.058], [6.145, 4.237, 4.753], [1.306, 10.193, 1.154], [10.418, 4.653, 10.52], [1.035, 8.645, 6.657], [4.356, 9.36, 3.566], [5.536, 3.02, 1.243], [8.663, 7.148, 2.577], [2.597, 4.343, 1.164], [6.141, 9.641, 6.148], [6.362, 7.21, 4.501], [10.272, 3.004, 7.59], [8.671, 1.491, 1.454], [8.297, 5.069, 8.225], [0.243, 5.98, 6.083], [3.276, 6.26, 3.872], [8.768, 5.53, 5.011], [6.435, 1.149, 3.098], [9.308, 0.059, 8.164], [4.726, 5.571, 10.285], [5.254, 5.62, 6.947], [10.096, 7.42, 8.824], [1.042, 10.292, 9.255], [1.666, 4.554, 8.934], [1.096, 8.038, 3.832], [0.165, 0.698, 6.079], [5.864, 5.693, 2.27], [9.643, 9.692, 0.556], [2.776, 5.146, 6.382]], "Sn": [[3.609, 2.645, 1.671], [7.376, 5.536, 3.593], [8.415, 0.564, 3.247]]}}, "run_times": ["r²SCAN response to a field in our DFT code, 4 runs (99 to 101 atoms): 27 to 33 s each on one H100."]}